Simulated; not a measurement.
{"formula": "FePtGaO6", "space_group": "P-31c", "property": "refractive index and optical absorption", "method": {"name": "r²SCAN+U by independent particles, moved to HSE06's gap, without excitons, local fields, phonons or spin–orbit coupling", "program": "dft", "known_error": "In our test on PbTe, whose gap spin–orbit coupling nearly closes, this method falsely made it a solar cell of 28% efficiency."}, "notes": ["Those differ slightly, which adds to the error of any difference between the runs, and can by itself fail a check.", "Spin–orbit coupling, which is left out, may change the gap and this spectrum.", "The onsets share the error of HSE06's gap. In our tests on 44 magnetic insulators of 3d metals, HSE06 missed the measured gap, mostly an edge of absorption, by 0.7 eV on average, and was usually too wide.", "Coordinates of k are in the reciprocal axes of the conventional cell.", "The remaining notes are on the crystal's structure and ground state.", "With spin–orbit coupling a gap in r²SCAN+U is usually too narrow, so it needn't be nearer the real one than the gap without.", "The magnetic orders were compared without spin–orbit coupling, which is strong on Pt, and can change which is lowest.", "r²SCAN+U can choose the wrong magnetic order, or give one to a crystal that really has none."], "caution": "Some of these results are doubtful; see the notes after them.", "structure": {"cell": {"a": 5.024, "c": 8.572}, "sites": [["Fe", "2b", 0, 0, 0], ["Pt", "2c", "1/3", "2/3", 0.25], ["Ga", "2d", "2/3", "1/3", 0.25], ["O", "12i", 0.0009, 0.3424, 0.1281]], "relaxed_in": "r²SCAN+U (U = 2.5 eV on Fe)", "starting_structure": "a calculated one from the Alexandria database"}, "values": {"refractive_index_at_long_wavelengths": 5.58, "electronic_permittivity": 31.1, "refractive_index_at_589_nm": 0.91, "refractive_index_at_589_nm_by_polarisation": {"across c": 0.9, "along c": 0.96}, "birefringence_at_long_wavelengths": 1.112, "birefringence_at_589_nm": 0.06, "abbe_number": null, "onset_of_direct_absorption_at_1_per_μm_eV": 0.61, "onset_above_band_gap_eV": 0.06, "onset_of_direct_absorption_at_10_per_μm_eV": 0.63, "direct_absorption_at_589_nm_per_μm": 29, "efficiency_of_an_ideal_solar_cell_0.5_μm_thick_by_direct_absorption_percent": 16.5}, "ground_state": {"method": "r²SCAN+U", "program": "dft", "energy_above_hull_meV_per_atom": 143, "magnetic_order": "antiferromagnetic", "kind_of_order_is_decided_in_this_method": false}, "notes_on_the_results": {"notes": ["Spin–orbit coupling takes much of r²SCAN+U's gap, so this spectrum, which lacks it, may be far from the real one.", "Every transition is moved up by 0.44 eV, which makes the least direct gap 0.61 eV, as in HSE06. The band gap in HSE06 is 0.55 eV, and without phonons nothing is absorbed between the two.", "The transition across r²SCAN+U's least direct gap, at a point near k = (0.19, 0.19, 0.13), is weak: its Kane energy 2|p|²/m is 0.14 eV, as a mean over polarisations (0.20 across c and 0.03 along c). No transition at that point up to 3.0 eV higher has a mean Kane energy of 1 eV. But absorption is strong just above that gap, so the transition across the least direct gap doesn't describe the edge.", "Up to 8 eV, the mean ε₂, smoothed by 0.1 eV, has peaks of 66 at 0.8 eV and 6.8 at 6.0 eV.", "Light of 589 nm lies above the direct gap, so the index there is the real part of a complex one, which we haven't tested and which can change fast with the wavelength. The mean index rises by 0.4872 from 656 to 486 nm, for an Abbe number of -0.2, which doesn't count, since the crystal absorbs at or near those wavelengths.", "Sunlight (AM1.5G) offers 64.7 mA/cm² above the band gap of 0.55 eV, of which a film 500 nm thick on a mirror, with no reflection at its front, absorbs 61.9 by direct transitions. With only the radiative loss of a perfect absorber with that gap, a film's efficiency would be 16.5%. That is as uncertain as the absorption near the edge.", "The shift exceeds the gap that it corrects, so the strength of the absorption near the edge is uncertain. Where that absorption is strong, the index is uncertain too, even at long wavelengths. In a magnet one shift for all transitions is crude, and those within an ion's own shell, which colour many such crystals, are missing. Its magnetic order, with its orbitals, has less symmetry than the given structure, and so adds to any difference between polarisations. Domains, or warmth, would average that part out. If p, d or f levels of Pt form a band edge, spin–orbit coupling mixes them, which can brighten a weak or forbidden transition, though not one that parity forbids.", "HSE06 can hold up moments and open a false gap in a compound of a 4d or 5d metal that is really a metal, as many ruthenates and molybdates are.", "The remaining notes are on the crystal's structure and ground state.", "In its magnetic order, a distortion shifts atoms by up to 0.06 Å, which is averaged out in the structure that is given.", "The crystal has moments on Pt, which has no U, and in our tests on such compounds so narrow a gap in r²SCAN+U was typically a seventh of HSE06's."]}, "run_times": {"this_property": ["HSE06 single point with band energies, 6 runs (18 atoms, 48 k-points, spin-polarised): from 78 s (bands at 3 k-points) to 2.4 min (bands at 21 k-points) on 16 vCPUs (AMD EPYC), summing to 11 min.", "PBEsol+U single point, 6 runs (18 atoms, 18 k-points, spin-polarised): 11 to 22 s each on 4 vCPUs (AMD EPYC), summing to 1.7 min.", "PBEsol+U search for the lowest filling of the orbitals (18 atoms, 18 k-points, spin-polarised, light settings): 18 s on 4 vCPUs (AMD EPYC).", "HSE06 single point with band energies (18 atoms, 48 k-points, bands at 8 k-points, spin-polarised): 4.4 min on 16 vCPUs (AMD EPYC).", "r²SCAN+U single point with independent-particle optics, 2 runs (18 atoms, 320 k-points, spin-polarised): 59 s (1 k-point for the optics, 41 empty bands) and 15 min (66 empty bands, k·p interpolation between the k-points) on 16 vCPUs (AMD EPYC).", "Together these used 8.6 vCPU-hours."]}}